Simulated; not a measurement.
{"formula": "MgCo6Ga5", "space_group": "Immm", "property": "plasma frequency and Fermi velocity", "method": {"name": "r²SCAN", "program": "The DFT code and BoltzTraP2 26.3.1", "known_error": "In our tests on 28 metals, its plasma frequencies missed the measured ones by 13% in the median and were mostly too high, most of all in the magnets Fe and FeSn, at 1.7 and 2.6 times the measured."}, "notes": ["BoltzTraP2 interpolated the bands from 4521 irreducible k-points. The sums over the Fermi surface are at 300 K, without spin–orbit coupling, averaged over magnetic domains. The plasma frequency is Drude's, unscreened. All electrons are taken to have one mean free path λ, which isn't calculated. Correlations that make electrons heavier are left out.", "These are the figures of the magnetic order that is given, and can change much with that order.", "The remaining notes are on the crystal's structure and ground state.", "r²SCAN puts the magnetic metals Cr, Fe and Co too low in energy beside many of their compounds, so one that has been made can seem unstable, most of all where that element is among its competing phases.", "r²SCAN can give a metal moments that are too large, or that the real one lacks, and can choose the wrong order."], "caution": "The crystal's structure or ground state is in some doubt; see the notes after the results.", "structure": {"cell": {"a": 4.099, "b": 5.686, "c": 12.287}, "sites": [["Mg", "2a", 0, 0, 0], ["Co", "4h", 0, 0.2358, 0.5], ["Co", "8l", 0, 0.2571, 0.1715], ["Ga", "2d", 0.5, 0, 0.5], ["Ga", "4i", 0, 0, 0.3317], ["Ga", "4j", 0.5, 0, 0.1598]], "relaxed_in": "r²SCAN", "starting_structure": "a calculated one from the Alexandria database"}, "values": {"plasma_frequency_eV": 3.71, "rms_fermi_velocity_1e5_m_per_s": 5.03, "resistivity_times_mean_free_path_1e-16_ohm_m2": 18.7, "lowest_plasma_frequency_eV": 3.41, "highest_plasma_frequency_eV": 3.9, "resistivity_times_mean_free_path_along_best_axis_1e-16_ohm_m2": 17.4, "resistivity_times_mean_free_path_along_worst_axis_1e-16_ohm_m2": 21.8}, "ground_state": {"method": "r²SCAN", "program": "dft", "energy_above_hull_meV_per_atom": 21, "magnetic_order": "antiferromagnetic"}, "notes_on_the_results": {"notes": ["The plasma frequency is 3.90 eV along a, 3.79 along b and 3.41 along c, with a root mean square of 3.71. On their own k-mesh, these sums have 0.25 states per eV and atom at the Fermi level.", "The resistivity times λ is 17.4 × 10⁻¹⁶ Ω m² along b, 17.6 along a and 21.8 along c, with a harmonic mean of 18.7.", "The remaining notes are on the crystal's structure and ground state.", "In its magnetic order, a distortion strains the crystal by up to 2.0%, which is averaged out in the structure that is given."]}, "run_times": {"this_property": ["r²SCAN single point with band energies, 26 runs (24 atoms, 288 k-points, spin-polarised): from 62 s (bands at 86 k-points) to 6.5 min (bands at 320 k-points) on 16 vCPUs, summing to 62 min.", "BoltzTraP2, band interpolation and Boltzmann transport, 4 runs (24 atoms, 16 bands): from 5 s (86 irreducible k-points) to 13 s (1,513 irreducible k-points) on 4 vCPUs (AMD EPYC), summing to 32 s.", "BoltzTraP2, band interpolation and Boltzmann transport (24 atoms, 16 bands, 4,521 irreducible k-points): 50 s on 32 vCPUs (AMD EPYC).", "Together these used 17 vCPU-hours."]}}